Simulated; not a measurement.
{"formula": "C10H14Cl2N2O2Pd", "space_group": "P-1", "property": "refractive index and optical absorption", "method": {"name": "r²SCAN+rVV10 by independent particles, moved to HSE06's gap, without excitons, local fields, phonons or spin–orbit coupling", "program": "dft", "known_error": "In our tests on three crystals of molecules or rare-gas atoms the refractive index was 6 to 9% too high, partly because their relaxed cells are denser than the measured ones."}, "notes": ["If this gap lies between the filled and the empty d levels of Pd, excitations within that shell can absorb light far below it.", "The onsets rest on HSE06's gap, which is too narrow in such crystals, and leave out excitons, which lower a real edge and so take back much of that error, or reverse it. In our two tests, that gap lay 0.3 and 0.4 eV above the measured edge of absorption.", "Coordinates of k are in the reciprocal axes of the conventional cell.", "The remaining notes are on the crystal's structure and ground state.", "In a crystal of molecules, the gap in r²SCAN+rVV10 was typically 35 to 45% narrower than by G₀W₀ in our tests."], "caution": "Some of these results are doubtful; see the notes after them.", "structure": {"cell": {"a": 5.92, "b": 6.978, "c": 8.735, "alpha": 103.08, "beta": 109.35, "gamma": 103.72}, "sites": [["N", "2i", 0.0709, 0.1387, 0.8369], ["H", "2i", 0.1617, 0.7373, 0.6427], ["H", "2i", 0.3018, 0.6309, 0.5087], ["H", "2i", 0.3367, 0.3509, 0.615], ["H", "2i", 0.3212, 0.6227, 0.0633], ["H", "2i", 0.411, 0.9028, 0.6109], ["H", "2i", 0.4573, 0.7157, 0.9284], ["H", "2i", 0.4196, 0.8917, 0.0909], ["Pd", "1a", 0, 0, 0], ["C", "2i", 0.0489, 0.7798, 0.4008], ["C", "2i", 0.2096, 0.2779, 0.6655], ["C", "2i", 0.2418, 0.7628, 0.5501], ["C", "2i", 0.2782, 0.2245, 0.8171], ["C", "2i", 0.4657, 0.7488, 0.0587], ["O", "2i", 0.1372, 0.8659, 0.2992], ["Cl", "2i", 0.1788, 0.3208, 0.2163]], "relaxed_in": "r²SCAN+rVV10", "starting_structure": "a measured one from the Crystallography Open Database"}, "values": {"refractive_index_at_long_wavelengths": 1.75, "electronic_permittivity": 3.06, "refractive_index_at_589_nm": 1.78, "refractive_index_at_589_nm_by_polarisation": {"at 35° from b": 1.7, "at 46° from a": 1.79, "at 38° from c": 1.85}, "birefringence_at_long_wavelengths": 0.14, "birefringence_at_589_nm": 0.149, "abbe_number": 32, "onset_of_direct_absorption_at_1_per_μm_eV": 4.7, "onset_above_band_gap_eV": 0.71, "onset_of_direct_absorption_at_10_per_μm_eV": 5.02, "direct_absorption_at_589_nm_per_μm": 0, "efficiency_of_an_ideal_solar_cell_0.5_μm_thick_by_direct_absorption_percent": 0.0}, "ground_state": {"method": "r²SCAN+rVV10", "program": "dft", "energy_above_hull_meV_per_atom": 288, "magnetic_order": "none"}, "notes_on_the_results": {"notes": ["Every transition is moved up by 1.37 eV, which makes the least direct gap 4.04 eV, as in HSE06. The band gap in HSE06 is 3.99 eV, and without phonons nothing is absorbed between the two.", "The transition across r²SCAN+rVV10's least direct gap, at the zone-boundary point k = (0.5, 0, −0.5), is forbidden or nearly so: its Kane energy 2|p|²/m is under 0.01 eV. The first transition at that point whose mean Kane energy is 1 eV or more lies 2.25 eV higher.", "Direct absorption that is under 1 per μm, but can still matter in a thick piece, begins at the least direct gap of 4.04 eV.", "Some polarisation reaches 1 per μm at 4.11 eV, but from 4.14 to 4.53 eV none does, and only at 5.27 eV do they all. The first polarisation lies at 10° from c and the last at 12° from a, 87° apart. In between, the strongest absorption falls back to 0.03 per μm, at 4.43 eV.", "Up to 11 eV, the mean ε₂, smoothed by 0.1 eV, has peaks of 3.5 at 6.0 eV, 3.8 at 6.3 eV, 3.7 at 7.4 eV and 2.1 at 8.2 eV.", "A weaker band lies below the main absorption, and the onset at 1 per μm may be either's.", "The remaining notes are on the crystal's structure and ground state.", "Its volume ends 8% smaller and its cell's b ends 7% shorter than in the measured structure from which it began. The calculation leaves out thermal and zero-point expansion."]}, "run_times": {"this_property": ["HSE06 single point with band energies (31 atoms, 36 k-points, bands at 9 k-points): 25 s on 16 vCPUs (AMD EPYC).", "r²SCAN+rVV10 single point with independent-particle optics (31 atoms, 60 k-points, 135 bands, k·p interpolation between the k-points): 28 s on 16 vCPUs (AMD EPYC).", "r²SCAN+rVV10 single point with independent-particle optics (31 atoms, 60 k-points, 1 k-point for the optics, 49 empty bands): 17 s on 16 vCPUs (AMD EPYC).", "Together these used 19 vCPU-minutes."]}}